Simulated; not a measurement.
{"material": "amorphous SiO₂/largely crystalline HfO₂ with an oxide layer of 75% Lu and 25% Nb", "family": "dipole layers between amorphous silica and largely crystalline hafnia", "design": {"dopant": "Lu", "codopant": "Nb", "share": 25}, "added_cations_1e14_per_cm2": {"Lu": 5.44, "Nb": 1.81}, "method": "Learned potentials made this structure. NEP89 quenched the two films, and PET-MAD relaxed them, and then, with every mass set to 25 u, melted the middle of the stack at 5000 K, held it at 3200 K for 4.5 ps, cooled it to 1400 K in 9 ps and then to 100 K, and relaxed it. r²SCAN at 500 eV (PAW, Γ point, dipole correction) then relaxed it for up to 12 steps, towards 0.12 eV/Å. Atoms tagged 0 stayed where the potentials put them, and those tagged 2 moved as one body. The undoped stacks' and crystalline oxides' values were calculated beforehand in the DFT code, with the same PAW files. A threshold shift is the vacuum step of a blank, which is the same stack with a layer of HfO₂, less this stack's.", "check_against_measurements": "This method missed its check: for six elements, differences between mean shifts were 0.32 V off, where 0.25 was allowed and predicting no change gives 0.44. That supports a large change's direction, and not its size. The other quantities are unchecked. No measured shift was compared for Lu. No measured shift was compared for Nb.", "limits": "There is no silicon channel, gate metal or fixed charge, and the layer was put at the interface by hand. The potentials have no explicit long-range electrostatics. PET-MAD's energies favour large dipoles more than r²SCAN's do, so it probably exaggerates differences between layers. The slab's free faces can set its gap. The melt's height is fixed by an assumed volume for each oxide, which the added thickness mostly repeats.", "note": "This is one small glass. Its step scatters from glass to glass by 0.6 to 1.2 V, depending on the layer, so only the mean of many is a prediction. A state's shares are as the DFT code divides it among the atoms, and another division would give other shares.", "zero_of_the_shifts": "The blank only adds HfO₂ to HfO₂, which should shift nothing, yet its vacuum step lies 0.26 ± 0.05 V from that of the stack with no layer, for an unknown cause. So the zero of these shifts is unsure by about that much, and those from the blank were mostly more negative than the measured ones. This layer's mean shift is negative from the blank and positive from the stack with no layer, so the calculation doesn't show which way it moves a threshold.", "threshold_shift_of_all_cells_V": {"mean": -0.088, "standard_error": 0.078, "cells": 126, "mean_from_the_stack_with_no_layer": 0.186}, "r2SCAN": {"vacuum_step_hafnia_less_silica_eV": -0.95, "slab_gap_eV": 3.142, "highest_filled_state_shares": {"Si": 0.03, "O": 0.93, "Hf": 0.0, "Nb": 0.0, "Lu": 0.04}, "lowest_empty_state_shares": {"Si": 0.01, "O": 0.32, "Hf": 0.01, "Nb": 0.65, "Lu": 0.01}, "threshold_shift_V": -0.317, "largest_force_left_eV_per_angstrom": 0.093, "dopants": {"Lu": {"effective_coordination_number": 5.32, "oxygen_bond_angstrom": 2.195, "share_of_its_oxygens_on_Si": 0.31, "share_of_its_oxygens_on_Hf": 0.62}, "Nb": {"effective_coordination_number": 4.15, "oxygen_bond_angstrom": 1.874, "share_of_its_oxygens_on_Si": 0.25, "share_of_its_oxygens_on_Hf": 0.38}}, "Si_O_Si_bridges": 43, "oxygens_on_one_Si": 10, "O_O_bonds": 0}, "structure_from_the_learned_potentials": {"cell_angstrom": [10.5, 10.5, 29.0], "elements": "Si O Si O O O O O O Si O O Si O O O Si O O O Si O O O Si O O O O O Si O Si Si Si Si Si Si O O O O O Si Si O O O Si O O Si O Si Si O O Si O Si O O O O Si O O O O O Si O O O O Hf O O O O Hf O O Hf O Hf Hf O O O O O Hf O Hf O Hf O Hf Hf Hf O Hf O Hf O Hf O Hf O O Hf O O Hf O Hf O O O O O O Hf Hf Hf Hf O O O O Hf O O O O O O O O O Hf O O Nb O O Lu Lu Lu O O O O O O O O Lu Lu Lu O O O O Nb", "tags": "1101011001111011100000001111101011110001110010010010100110011011100100011222211212221212111121121112121222112221121122111211122112222222111122121111111111111111111111", "positions_angstrom": [[7.39, 4.19, 13.343], [8.204, 8.887, 15.963], [9.562, 9.841, 6.415], [7.733, 10.371, 12.062], [8.583, 8.67, 5.807], [0.487, 3.211, 12.396], [1.831, 1.168, 11.497], [3.155, 3.699, 7.97], [9.185, 4.072, 5.71], [3.59, 5.115, 11.33], [1.14, 10.199, 9.458], [10.272, 9.823, 11.76], [7.149, 8.06, 9.683], [2.905, 9.26, 7.702], [8.663, 8.268, 13.277], [6.134, 3.892, 9.8], [2.218, 9.007, 9.255], [1.441, 1.63, 7.405], [7.373, 2.01, 5.889], [2.531, 6.176, 7.42], [7.741, 3.559, 6.341], [5.068, 5.57, 7.699], [2.299, 7.861, 5.479], [6.284, 1.317, 8.161], [0.493, 0.41, 10.761], [9.876, 1.505, 10.573], [8.501, 8.257, 10.587], [7.657, 4.872, 11.826], [5.085, 0.525, 11.807], [8.574, 0.166, 7.431], [6.49, 0.249, 11.028], [7.752, 3.458, 7.996], [2.155, 7.679, 11.309], [6.83, 2.601, 9.077], [6.417, 5.149, 10.825], [1.508, 8.569, 14.134], [7.122, 0.737, 6.904], [2.515, 6.272, 5.802], [0.587, 4.054, 7.425], [1.258, 8.064, 12.607], [4.083, 4.26, 20.07], [3.523, 5.556, 9.787], [2.121, 0.061, 5.501], [1.067, 1.28, 5.836], [9.133, 8.171, 14.828], [4.037, 5.784, 5.325], [10.129, 0.573, 5.502], [1.438, 7.608, 9.803], [3.575, 5.255, 8.254], [0.416, 9.106, 6.926], [6.545, 6.606, 10.099], [7.108, 8.424, 6.505], [8.928, 4.029, 13.982], [5.492, 5.781, 6.139], [1.964, 9.177, 6.376], [6.299, 9.425, 10.071], [3.142, 8.907, 10.68], [1.657, 3.068, 8.142], [7.347, 8.009, 8.065], [1.581, 2.824, 11.293], [5.115, 5.161, 11.794], [6.373, 9.893, 6.346], [2.808, 6.359, 11.979], [1.344, 3.069, 9.711], [8.827, 9.129, 11.916], [0.985, 2.749, 5.127], [1.237, 5.369, 5.254], [7.12, 1.63, 10.385], [6.233, 7.219, 5.873], [6.572, 4.59, 5.813], [0.334, 4.105, 5.824], [3.116, 2.105, 13.85], [9.319, 6.664, 15.324], [2.463, 8.183, 22.052], [0.7, 3.25, 23.867], [4.212, 7.069, 22.339], [5.957, 5.663, 21.853], [0.632, 1.587, 20.078], [4.321, 9.522, 19.789], [7.716, 0.443, 23.804], [5.943, 0.193, 19.776], [4.208, 3.254, 23.866], [0.706, 0.44, 23.81], [4.205, 1.818, 22.341], [0.829, 4.477, 15.411], [0.712, 7.066, 22.346], [9.524, 5.51, 19.7], [7.703, 3.252, 23.863], [7.638, 9.566, 19.42], [2.572, 1.588, 18.365], [9.785, 9.588, 17.973], [7.841, 4.323, 19.79], [9.454, 4.402, 23.44], [6.009, 1.661, 18.341], [6.027, 5.677, 19.72], [2.45, 0.406, 21.855], [9.459, 0.308, 19.726], [9.308, 1.687, 18.205], [7.705, 2.996, 18.35], [2.454, 4.401, 23.441], [2.541, 0.11, 19.722], [5.955, 2.934, 22.045], [9.375, 4.774, 15.789], [4.204, 5.693, 23.807], [0.702, 1.816, 22.338], [4.218, 8.501, 23.867], [7.915, 8.227, 17.956], [0.684, 6.852, 20.233], [5.957, 4.403, 23.435], [7.711, 8.502, 23.865], [5.962, 8.186, 22.044], [0.72, 8.229, 18.668], [7.76, 6.79, 20.232], [9.455, 5.662, 21.86], [2.436, 5.405, 19.738], [7.671, 3.933, 16.555], [9.465, 9.654, 23.436], [9.465, 8.184, 22.052], [6.495, 5.094, 14.291], [7.728, 1.522, 20.231], [9.793, 4.28, 17.87], [0.716, 8.499, 23.873], [6.287, 7.09, 18.151], [4.168, 2.892, 18.618], [0.795, 2.783, 18.338], [7.707, 1.818, 22.334], [5.964, 9.651, 23.436], [5.817, 4.222, 18.273], [2.351, 9.288, 18.14], [5.959, 0.409, 21.853], [7.703, 5.695, 23.812], [7.711, 7.069, 22.34], [4.208, 0.443, 23.809], [2.453, 2.93, 22.055], [9.46, 0.409, 21.849], [2.448, 5.658, 21.857], [2.12, 6.738, 18.148], [0.701, 9.572, 20.129], [4.234, 6.786, 20.004], [2.125, 7.516, 15.129], [0.706, 5.691, 23.817], [2.463, 9.652, 23.441], [5.551, 9.788, 17.409], [9.454, 2.936, 22.047], [5.728, 0.863, 16.363], [2.475, 9.877, 13.871], [0.73, 4.3, 19.918], [9.586, 0.511, 16.147], [4.185, 7.981, 18.089], [2.316, 5.798, 16.27], [9.905, 1.254, 14.172], [7.484, 1.158, 16.14], [9.488, 6.992, 18.205], [5.029, 0.24, 14.651], [4.265, 1.542, 20.228], [0.061, 9.039, 14.854], [4.317, 6.142, 16.556], [2.497, 4.1, 17.983], [5.632, 4.587, 16.08], [8.972, 2.038, 12.469], [1.054, 2.581, 14.458], [2.943, 3.676, 11.616], [0.65, 1.937, 16.469], [4.732, 2.548, 16.408], [7.011, 2.657, 13.066], [3.814, 0.572, 13.281]]}, "structure_after_r2SCAN": {"cell_angstrom": [10.5, 10.5, 29.0], "elements": "Si O Si O O O O O O Si O O Si O O O Si O O O Si O O O Si O O O O O Si O Si Si Si Si Si Si O O O O O Si Si O O O Si O O Si O Si Si O O Si O Si O O O O Si O O O O O Si O O O O Hf O O O O Hf O O Hf O Hf Hf O O O O O Hf O Hf O Hf O Hf Hf Hf O Hf O Hf O Hf O Hf O O Hf O O Hf O Hf O O O O O O Hf Hf Hf Hf O O O O Hf O O O O O O O O O Hf O O Nb O O Lu Lu Lu O O O O O O O O Lu Lu Lu O O O O Nb", "tags": "1101011001111011100000001111101011110001110010010010100110011011100100011222211212221212111121121112121222112221121122111211122112222222111122121111111111111111111111", "positions_angstrom": [[7.69, 4.477, 13.198], [8.534, 8.957, 16.002], [9.562, 9.841, 6.415], [7.841, 10.408, 12.027], [8.583, 8.67, 5.807], [0.722, 3.32, 12.361], [1.94, 1.192, 11.493], [3.155, 3.699, 7.97], [9.185, 4.072, 5.71], [3.682, 5.124, 11.294], [1.267, 10.243, 9.48], [10.378, 9.777, 11.703], [7.182, 8.09, 9.677], [2.905, 9.26, 7.702], [8.803, 8.355, 13.297], [6.102, 3.91, 9.763], [2.285, 9.008, 9.259], [1.441, 1.63, 7.405], [7.373, 2.01, 5.889], [2.531, 6.176, 7.42], [7.741, 3.559, 6.341], [5.068, 5.57, 7.699], [2.299, 7.861, 5.479], [6.284, 1.317, 8.161], [0.593, 0.424, 10.786], [9.976, 1.523, 10.626], [8.525, 8.237, 10.606], [7.799, 4.97, 11.603], [5.226, 0.598, 11.731], [8.574, 0.166, 7.431], [6.633, 0.297, 10.98], [7.752, 3.458, 7.996], [2.298, 7.687, 11.291], [6.828, 2.618, 9.065], [6.453, 5.195, 10.744], [1.755, 8.789, 14.122], [7.122, 0.737, 6.904], [2.515, 6.272, 5.802], [0.587, 4.054, 7.425], [1.561, 8.245, 12.614], [4.671, 4.576, 19.833], [3.574, 5.623, 9.773], [2.121, 0.061, 5.501], [1.067, 1.28, 5.836], [9.385, 8.289, 14.808], [4.037, 5.784, 5.325], [10.129, 0.573, 5.502], [1.466, 7.649, 9.847], [3.575, 5.255, 8.254], [0.416, 9.106, 6.926], [6.496, 6.668, 10.052], [7.108, 8.424, 6.505], [9.264, 4.321, 13.724], [5.492, 5.781, 6.139], [1.964, 9.177, 6.376], [6.395, 9.493, 10.022], [3.325, 8.833, 10.582], [1.657, 3.068, 8.142], [7.347, 8.009, 8.065], [1.733, 2.833, 11.236], [5.201, 5.208, 11.783], [6.373, 9.893, 6.346], [2.825, 6.305, 11.976], [1.354, 3.082, 9.697], [8.91, 9.152, 11.895], [0.985, 2.749, 5.127], [1.237, 5.369, 5.254], [7.228, 1.691, 10.354], [6.233, 7.219, 5.873], [6.572, 4.59, 5.813], [0.334, 4.105, 5.824], [3.55, 2.317, 13.754], [9.738, 6.791, 15.222], [3.03, 8.511, 21.833], [1.267, 3.578, 23.648], [4.779, 7.397, 22.12], [6.524, 5.991, 21.634], [1.146, 1.879, 19.835], [4.84, 9.804, 19.664], [8.283, 0.771, 23.585], [6.45, 0.478, 19.552], [4.775, 3.582, 23.647], [1.273, 0.768, 23.591], [4.772, 2.146, 22.122], [1.265, 4.555, 15.28], [1.279, 7.394, 22.127], [10.114, 5.732, 19.51], [8.271, 3.58, 23.644], [8.158, 9.866, 19.324], [3.138, 1.845, 18.176], [10.266, 9.754, 17.862], [8.362, 4.667, 19.646], [10.021, 4.73, 23.222], [6.576, 1.942, 18.107], [6.53, 5.928, 19.512], [3.017, 0.734, 21.637], [9.978, 0.567, 19.531], [9.753, 1.851, 17.957], [8.269, 3.284, 18.223], [3.021, 4.729, 23.222], [3.092, 0.37, 19.528], [6.523, 3.262, 21.827], [9.806, 4.901, 15.565], [4.771, 6.021, 23.588], [1.269, 2.144, 22.12], [4.785, 8.829, 23.648], [8.458, 8.344, 18.046], [1.266, 7.129, 20.04], [6.524, 4.731, 23.216], [8.278, 8.83, 23.646], [6.529, 8.514, 21.825], [1.282, 8.489, 18.481], [8.332, 7.169, 19.948], [10.022, 5.99, 21.641], [2.99, 5.684, 19.547], [8.15, 4.037, 16.309], [10.032, 9.982, 23.217], [10.032, 8.512, 21.833], [6.93, 5.523, 14.119], [8.282, 1.871, 20.018], [10.218, 4.418, 17.726], [1.284, 8.827, 23.654], [6.755, 7.303, 17.96], [4.716, 3.166, 18.397], [1.34, 2.989, 18.098], [8.274, 2.146, 22.116], [6.532, 9.979, 23.217], [6.391, 4.49, 18.073], [2.899, 9.555, 17.947], [6.526, 0.737, 21.634], [8.27, 6.023, 23.594], [8.279, 7.397, 22.121], [4.775, 0.771, 23.59], [3.02, 3.258, 21.836], [10.027, 0.737, 21.63], [3.015, 5.986, 21.638], [2.68, 6.987, 17.96], [1.26, 9.855, 19.935], [4.76, 7.09, 19.818], [2.394, 7.767, 15.135], [1.273, 6.019, 23.598], [3.03, 9.98, 23.222], [5.963, 10.103, 17.331], [10.021, 3.264, 21.828], [6.174, 1.098, 16.196], [2.652, 10.149, 13.924], [1.293, 4.568, 19.704], [9.976, 0.628, 16.05], [4.702, 8.229, 17.877], [2.773, 5.964, 16.108], [10.241, 1.445, 14.112], [7.899, 1.236, 15.807], [10.11, 7.162, 18.023], [5.332, 0.339, 14.59], [4.839, 1.859, 20.01], [0.28, 9.221, 14.771], [4.77, 6.353, 16.328], [3.011, 4.338, 17.783], [6.13, 4.826, 15.888], [9.198, 2.238, 12.509], [1.485, 2.646, 14.351], [3.139, 3.629, 11.464], [1.178, 1.98, 16.34], [5.211, 2.817, 16.228], [7.237, 2.935, 13.131], [4.099, 0.698, 13.278]]}, "run_times": ["melt and quench of 2 cells with the learned potential PET-MAD, 64 runs (166 atoms): 3,004 to 6,030 s each on 4 vCPUs (AMD EPYC).", "r²SCAN relaxation, 127 runs (166 atoms): 113 to 1,209 s each on 16 vCPUs (AMD EPYC, Intel Xeon).", "HSE06 single point, 4 runs (166 atoms): 428 to 587 s each on 16 vCPUs (AMD EPYC)."]}